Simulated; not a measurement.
{"formula": "HgPuO4", "space_group": "P2_1/c", "property": "relaxed structure and formation energy", "method": {"name": "r²SCAN+U (U = 1 eV on Pu)", "program": "dft", "known_error": "On 18 oxides and halides of Np and Pu in our tests, each left out of the fit of its elements' energies, it missed measured formation enthalpies by 0.04 eV per atom on average, but, partly against estimated enthalpies, it put some halides 0.05 to 0.27 too low."}, "notes": ["The values with spin–orbit coupling rest on a further run, with no atom moved and the spins started along c. All the others leave it out.", "The hull is built from a list of measured and predicted phases of these elements, in the same method. Most of those were relaxed by a learned potential and then loosely by DFT, which in a few left the potential's cell as it was.", "The energies of the metals with a U, and of O₂, F₂ and Cl₂, each have a shift that is fitted to measured formation enthalpies.", "The density takes Pu's mass number as 244.", "A label such as O1 counts that element's sites, in the structure's order.", "The formation energy is relative to solid Hg, Pu's fitted energy and O₂'s fitted energy.", "Our list of phases has no other structure of this formula, so none was compared.", "The moments on plutonium are the spins alone, without the orbital moment, which opposes the spin and is usually as large or larger. The real moments on plutonium, and their order, may be quite different, or they may vanish.", "Plutonium has no stable isotope, so this crystal is radioactive.", "The formation energy isn't corrected for spin–orbit coupling.", "In our tests on NpO₂ and PuO₂, the gap in r²SCAN+U was 0.9 to 1.4 eV too narrow (against the measured gaps in McCleskey et al., J. Appl. Phys. 113, 013515, 2013).", "r²SCAN+U can choose the wrong magnetic order, or give one to a crystal that really has none."], "caution": "Some of these results are doubtful; see the notes after them.", "structure": {"cell": {"a": 6.643, "b": 5.433, "c": 5.935, "beta": 111.84}, "sites": [["Hg", "2a", 0, 0, 0], ["Pu", "2d", 0.5, 0, 0.5], ["O", "4e", 0.1812, 0.1089, 0.3374], ["O", "4e", 0.4331, 0.7806, 0.8076]], "relaxed_in": "r²SCAN+U (U = 1 eV on Pu)", "before_relaxation": {"source": "a calculated one from the Alexandria database", "space_group": "P2_1/c", "cell": {"a": 7.07, "b": 5.704, "c": 6.011, "beta": 115.12}, "sites": [["Hg", "2a", 0, 0, 0], ["Pu", "2d", 0.5, 0, 0.5], ["O", "4e", 0.1903, 0.1001, 0.3495], ["O", "4e", 0.4431, 0.7278, 0.7486]]}}, "values": {"formation_energy_eV_per_atom": -1.838, "energy_above_hull_meV_per_atom": 127, "band_gap_eV": 1.38, "gap_is_direct": false, "least_direct_gap_eV": 1.48, "density_g_per_cm3": 8.5, "volume_Å3_per_atom": 16.57, "magnetic_order": "ferromagnetic", "kind_of_order_is_decided_in_this_method": false, "net_moment_μB_per_formula_unit": 2.0, "band_gap_with_spin_orbit_eV": 1.29, "dimensions_of_bonding": 3, "is_polar": false, "nearest_neighbours_Å": {"Pu–O": 1.86, "Hg–O": 2.0}, "neighbours": {"Hg": "4 O (2 at 2.00 and 2 at 2.79 Å, the nearest two 180° apart) [HgO₄, flat, with angles of 87, 93 and 180°; 2 more O at 3.17 Å]", "Pu": "6 O (2 at 1.86, 2 at 2.06 and 2 at 2.36 Å) [PuO₆ octahedron, uneven bonds]", "O1": "2 Hg at 2.00 and 2.79 Å and 1 Pu at 2.06 Å", "O2": "2 Pu at 1.86 and 2.36 Å (145° apart)"}, "shortest_distances_of_other_pairs_Å": {"Hg–Pu": 3.54}, "lowest_mixture_of_other_formulas": [{"formula": "PuO2", "space_group": "Fm-3m", "share_of_atoms": 0.5, "formation_energy_eV_per_atom": -3.613, "structure_is_from": "the Materials Project"}, {"formula": "HgO", "space_group": "Pnma", "share_of_atoms": 0.333, "formation_energy_eV_per_atom": -0.477, "structure_is_from": "the Materials Project"}, {"formula": "O2", "share_of_atoms": 0.167}], "energy_above_that_mixture_meV_per_atom": 127}, "notes_on_the_results": {"notes": ["DFT reaches this structure both by itself and after a learned potential has taken the relaxation's first steps. No distortion of lower symmetry was looked for, except any that an order of spins or orbitals brings, so the crystal may be unstable against one.", "Another state ties with parallel spins, which are shown by convention.", "The crystal's relaxation moved far from the starting structure.", "Through its 4 O, Hg shares corners with 4 Hg (Hg–O–Hg 113°) and 4 Pu. Through its 6 O, Pu shares corners with 4 Hg and 4 Pu (Pu–O–Pu 145°).", "The magnetic order is undecided, since the lowest states are too close to rank with confidence.", "The gap depends on the order: in r²SCAN+U and on the same k-points, another state, with opposed spins and no net moment, has a gap that is 0.18 eV wider.", "Occupations of the f shells' natural orbitals, out of 1 for each spin, with U = 1 eV on Pu: Pu, majority 0.99, 0.98, 0.60, 0.43, 0.28, 0.19, 0.18 and minority 0.44, 0.28, 0.19, 0.14 × 2, 0.06, 0.00. These 5f orbitals are found without spin–orbit coupling, which would mix them, so the real states are combinations of them.", "The electrons with a U may settle in several states, and this is the lowest that a search found in this cell.", "The band gap is indirect, from a point near k = (0, 0.33, 0) to Γ. Both edges of the gap belong to the majority spin. The least direct gap within one spin lies at a point near k = (0, 0.15, 0). Here k is in the reciprocal axes of the conventional cell."]}, "run_times": {"relaxation_and_ground_state": ["The learned potential PET-OMat, first guess at the structure, which DFT may not use (12 atoms): 9 s on 4 vCPUs (AMD EPYC).", "r²SCAN+U single point, 21 runs: from 15 s (12 atoms, 30 k-points, light settings) to 2.9 min (24 atoms, 18 k-points, spin-polarised, light settings) on 4 vCPUs (Intel Xeon), summing to 22 min.", "r²SCAN+U single point, 8 runs (spin-polarised): from 16 s (24 atoms, 15 k-points, light settings) to 1.8 min (24 atoms, 120 k-points) on 16 vCPUs, summing to 7.8 min.", "r²SCAN+U search for the lowest filling of the orbitals, 3 runs (12 atoms, 18 k-points, spin-polarised, light settings): 31 to 48 s each on 4 vCPUs (Intel Xeon), summing to 2.0 min.", "r²SCAN+U relaxation, 3 runs (12 atoms, spin-polarised): from 18 s (30 k-points, 2 steps) to 2.8 min (30 k-points, 10 steps) on 16 vCPUs, summing to 5.8 min.", "r²SCAN+U single point with band energies, 3 runs (12 atoms, 240 k-points, spin-polarised): from 48 s (bands at 42 k-points) to 78 s (bands at 125 k-points) on 16 vCPUs (Intel Xeon), summing to 3.0 min.", "r²SCAN+U single point with band energies (12 atoms, 30 k-points, bands at 19 k-points, spin-polarised): 73 s on 4 vCPUs (Intel Xeon).", "r²SCAN+U+SOC single point with band energies (12 atoms, 30 k-points, bands at 19 k-points): 2.6 min on 16 vCPUs (Intel Xeon).", "Together these used 6.8 vCPU-hours."]}}